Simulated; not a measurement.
{"formula": "ZnZrN2", "space_group": "P3m1", "property": "point defect", "of": {"defect": "interstitial Zr"}, "method": {"name": "r²SCAN supercell at one k-point, searched from several starting structures in PBEsol, corrected for its size, and set against HSE06's band edges", "program": "VASP 6.6.1, with our DFT code for the band edges and the permittivity, and pydefect 0.10.1 for the correction", "known_error": "This sort of defect wasn't checked systematically, but donors' levels deeper than 0.1 eV were 0.4 eV from measured ones on average, and anion vacancies' 0.6 eV; formation energies were 0.5 eV off for Schottky and Frenkel pairs, nearly all in halides, and a like calculation of neutral oxygen vacancies was 0.8 eV off."}, "notes": ["Charges from +4 to −2 were calculated, in a supercell of 72 atoms whose images lie 9.8 Å apart. There, at one mean-value k-point, away from Γ, VASP relaxed 14 defect structures with PBEsol, and then, with r²SCAN, the best at each charge that the defect held. A relaxation stops, often at its first step in the second functional, once it is predicted to gain under 4 meV more in the first or 8 meV in the second, and that gain is counted. One that runs out of steps may have up to 50 meV left. The size correction (after Kumagai and Oba) uses a static permittivity of 14 to 48 by axis.", "The remaining notes are on the crystal's structure and ground state.", "The gap in r²SCAN is typically 20 to 30% too narrow, by our tests."], "caution": "Some of these results are doubtful; see the notes after them.", "values": {"host_band_gap_eV": 3.21, "stable_charges": [4, 3, 2, 1, 0, -1, -2], "further_charges_may_be_stable": true, "transition_levels": [{"charges": "+4/+3", "above_valence_band_eV": 2.06, "below_conduction_band_eV": 1.15}, {"charges": "+3/+2", "above_valence_band_eV": 2.18, "below_conduction_band_eV": 1.03}, {"charges": "+2/+1", "above_valence_band_eV": 2.23, "below_conduction_band_eV": 0.98}, {"charges": "+1/0", "above_valence_band_eV": 2.34, "below_conduction_band_eV": 0.87}, {"charges": "0/-1", "above_valence_band_eV": 2.49, "below_conduction_band_eV": 0.72}, {"charges": "-1/-2", "above_valence_band_eV": null, "below_conduction_band_eV": null}], "formation_energy_with_fermi_level_at_valence_band_top_eV": {"+4": -2.47, "+3": -0.41, "+2": 1.77, "+1": 4.0, "0": 6.33, "-1": 8.82, "-2": null}, "formation_energy_with_fermi_level_in_mid_gap_eV": 3.95, "growth_for_these_energies": {"chemical_potentials_from_elements_at_0_K_eV": {"Zr": -3.66}, "in_equilibrium_with": ["elemental Zn", "solid Zr₃N₄ from the Materials Project"]}, "unpaired_electrons": {"+4": 0, "+3": 1, "+2": 0, "+1": 1, "0": null, "-1": 1, "-2": 0}, "capture_of_a_carrier": {"charge_before": 3, "captures": "hole", "zero_phonon_line_eV": 2.06, "relaxation_energy_eV": 0.33, "mean_phonon_energy_meV": 63, "huang_rhys_factor": 5.3, "classical_barrier_to_nonradiative_capture_eV": 2.25, "emission_peak_if_radiative_eV": 1.73, "emission_width_at_300_K_eV": 0.37}}, "structure": {"cell": {"a": 3.279, "c": 5.274}, "sites": [["Zn", "1a", 0, 0, 0], ["Zr", "1b", "1/3", "2/3", 0.4479], ["N", "1a", 0, 0, 0.6332], ["N", "1c", "2/3", "1/3", 0.1898]], "relaxed_in": "r²SCAN", "starting_structure": "a calculated one from the Materials Project"}, "ground_state": {"method": "r²SCAN", "program": "our DFT code", "energy_above_hull_meV_per_atom": 0, "magnetic_order": "none"}, "notes_on_the_results": {"notes": ["Aligned by the mean electrostatic potential, HSE06's valence-band top lies 0.52 eV below r²SCAN's, and its conduction-band bottom 0.21 eV above r²SCAN's, whose gap is 2.48 eV with the supercell's settings. Unless it is said below, a deep level stays put while those edges move, so its depth changes by that edge's shift.", "It isn't clear whether one of its orbitals shifts with a band edge from r²SCAN to HSE06, which leaves its level (−1/−2) unsettled.", "At a charge of +4, it has 4 N at 1.98 to 2.07 Å, and 3 Zn atoms have moved 0.7 Å away from it. At a charge of +3, with one unpaired electron and 60% of the atoms' spin on four Zr, it has 4 N at 2.01 to 2.08 Å, and 3 Zn atoms have moved 0.7 Å away from it. At a charge of +2, it has 4 N at 2.01 to 2.10 Å, and 3 Zn atoms have moved 0.7 to 0.8 Å away from it. At a charge of +1, with one unpaired electron and 61% of the atoms' spin on four Zr, it has 4 N at 2.02 to 2.12 Å, and 3 Zn atoms have moved 0.7 Å away from it. At a charge of 0, it has 4 N at 2.02 to 2.16 Å, and 3 Zn atoms have moved 0.7 Å away from it.", "By these energies the crystal can't form from N₂ at 1000 K and 1 bar (−1.03 eV for N), so the growth that needs the least of that gas is taken, whether or not it is the best. From its element at 0 K, whatever else that would form, it costs 3.66 eV less.", "At a charge of +3 the defect can capture a hole from the valence-band top, which frees 2.06 eV. The atoms then move, by 1.2 amu^½ Å in mass-weighted distance, and give 0.33 eV to phonons, so the emission peaks at 1.73 eV. Of that relaxation, 0.20 eV is the correction for the cell's size, mostly for the ions' polarisation beyond it. The motion and its forces are only those within the cell. By the forces that set off that motion, the phonons' mean energy is 63 meV, and so the Huang–Rhys factor is 5.3. That makes the band 0.34 eV wide at half its height in the cold, and 0.37 eV at 300 K. The two states' parabolas cross 2.3 eV up, which is the classical barrier to capture without light. Any error in HSE06's gap passes into these energies. Stiff modes rule the phonons' mean energy, so the Huang–Rhys factor is a lower bound. In our tests in GaN, this method's emission peaks were 0.15 to 0.9 eV too low.", "Where Zr has a partly filled d or f shell, its levels are less sure, since r²SCAN misplaces such a shell. The spin isn't settled, since with two unpaired electrons the charge of 0 lies only about 0.05 eV higher than with none.", "These numbers aren't settled, and are only for information. With the Fermi level at the valence-band top, the formation energy came out at 11.45 eV at a charge of −2. Counted from the valence-band top, the runs put the level (−1/−2) at 2.62 eV.", "With the Fermi level less than 0.62 eV above the valence-band top its energy is below zero, so it would form until it had pushed the Fermi level back.", "The size correction reaches 1.9 eV, so the energy at a charge of +4 is less sure. The charges +3, +2, +1 and 0 are stable by 0.08 eV at most, which is within this method's error, so they may not all be stable. Its structure at a charge of −1 and −2 isn't described here, and may differ by bonds that are broken or made. Each charge's spin was chosen at a k-point that splits degenerate levels, and in PBEsol unless another came close there, so a higher one may be the true one. Only its likeliest places were calculated, so a lower one may have been missed. Only the nearest neighbours are listed, so longer bonds may be left out. HSE06 often makes so wide a gap too narrow, by a few tenths of an eV or, in the widest, by over 2 eV, so levels may lie further from one edge or both than is given, and one just inside the true gap may be missed. The edges' error also passes into the formation energies of charged states, and of those with a shallow or localised carrier."]}, "run_times": {"this_property": ["Our DFT code, r²SCAN single point (4 atoms, 240 k-points): 5 s on 4 vCPUs (AMD EPYC).", "Our DFT code, HSE06 single point with band energies, 2 runs (4 atoms, 240 k-points): 15 s (bands at 1 k-point) and 16 s (bands at 2 k-points) on 16 vCPUs (AMD EPYC).", "Our DFT code, r²SCAN single point with band energies (4 atoms, 450 k-points, bands at 4 k-points): 5 s on 4 vCPUs (AMD EPYC).", "Our DFT code, r²SCAN DFPT Γ-point phonons, permittivity and Born charges with their ground state (4 atoms, 240 k-points, further k-points of its own for the field's response): 20 s on 4 vCPUs (AMD EPYC).", "pydefect, finite-size charge corrections, 22 runs: 2 to 4 s each on 4 vCPUs, summing to 57 s.", "Its runs, timed or not, include those on the perfect crystal, and any on an element, but not those behind its hull of competing phases."]}}